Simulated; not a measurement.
{"material": "amorphous SiO₂/largely crystalline HfO₂ with an oxide layer of 75% Al and 25% Ge", "family": "dipole layers between amorphous silica and largely crystalline hafnia", "design": {"dopant": "Ge", "codopant": "Al", "share": 75}, "added_cations_1e14_per_cm2": {"Al": 5.44, "Ge": 1.81}, "method": "Learned potentials made this structure. NEP89 quenched the two films, and PET-MAD relaxed them, and then, with every mass set to 25 u, melted the middle of the stack at 5000 K, held it at 3200 K for 4.5 ps, cooled it to 1400 K in 9 ps and then to 100 K, and relaxed it. r²SCAN at 500 eV (PAW, Γ point, dipole correction) then relaxed it for up to 12 steps, towards 0.12 eV/Å. Atoms tagged 0 stayed where the potentials put them, and those tagged 2 moved as one body. The undoped stacks' and crystalline oxides' values were calculated beforehand in the DFT code, with the same PAW files. A threshold shift is the vacuum step of a blank, which is the same stack with a layer of HfO₂, less this stack's.", "check_against_measurements": "This method missed its check: for six elements, differences between mean shifts were 0.32 V off, where 0.25 was allowed and predicting no change gives 0.44. That supports a large change's direction, and not its size. The other quantities are unchecked. Measured with Al alone, in other stacks: +40 mV for each 10¹⁴/cm² (Suarez-Segovia et al., IEEE Electron Device Letters), and +0.12 V for 0.56 nm of its oxide (Zheng et al., IEEE Transactions on Electron Devices, 2022). No measured shift was compared for Ge.", "limits": "There is no silicon channel, gate metal or fixed charge, and the layer was put at the interface by hand. The potentials have no explicit long-range electrostatics. PET-MAD's energies favour large dipoles more than r²SCAN's do, so it probably exaggerates differences between layers. The slab's free faces can set its gap. The melt's height is fixed by an assumed volume for each oxide, which the added thickness mostly repeats.", "note": "This is one small glass. Its step scatters from glass to glass by 0.6 to 1.2 V, depending on the layer, so only the mean of many is a prediction. A state's shares are as the DFT code divides it among the atoms, and another division would give other shares.", "zero_of_the_shifts": "The blank only adds HfO₂ to HfO₂, which should shift nothing, yet its vacuum step lies 0.26 ± 0.05 V from that of the stack with no layer, for an unknown cause. So the zero of these shifts is unsure by about that much, and those from the blank were mostly more negative than the measured ones.", "threshold_shift_of_all_cells_V": {"mean": 0.224, "standard_error": 0.083, "cells": 125, "mean_from_the_stack_with_no_layer": 0.476}, "r2SCAN": {"vacuum_step_hafnia_less_silica_eV": -1.772, "slab_gap_eV": 3.764, "highest_filled_state_shares": {"O": 0.96, "Si": 0.0, "Hf": 0.04, "Ge": 0.0, "Al": 0.0}, "lowest_empty_state_shares": {"O": 0.51, "Si": 0.0, "Hf": 0.26, "Ge": 0.21, "Al": 0.01}, "threshold_shift_V": 0.434, "largest_force_left_eV_per_angstrom": 0.067, "dopants": {"Al": {"effective_coordination_number": 3.76, "oxygen_bond_angstrom": 1.757, "share_of_its_oxygens_on_Si": 0.52, "share_of_its_oxygens_on_Hf": 0.57}, "Ge": {"effective_coordination_number": 4.54, "oxygen_bond_angstrom": 1.826, "share_of_its_oxygens_on_Si": 0.0, "share_of_its_oxygens_on_Hf": 1.0}}, "Si_O_Si_bridges": 41, "oxygens_on_one_Si": 14, "O_O_bonds": 0}, "structure_from_the_learned_potentials": {"cell_angstrom": [10.5, 10.5, 29.0], "elements": "O Si O O O O Si O O O Si O O O Si O O Si O Si O Si O O O Si O Si Si O Si Si O O O O Si O O O O O Si O O O O O Si Si Si Si O O O O O O O O Si O O Si Si Si O O Si O Si O Hf O O O Hf Hf Hf O O O Hf Hf O O O Hf Hf O O Hf O O O O Hf O O Hf Hf Hf O O O O O O Hf O Hf O O O O O Hf O Hf Hf O Hf O Hf O O O O O O Hf O Hf O O O O O Hf Hf O O O O O Ge O O Al O Al O O O O O Al Ge O O Al O O Al Al", "tags": "101011110110010110111010100010111101110000100001001010100100000101101100222222211122122112121111122112221122211121212121212121212211221212111211111111111111111111111", "positions_angstrom": [[3.179, 1.877, 13.302], [9.276, 6.598, 8.908], [1.224, 10.262, 10.427], [2.996, 5.014, 5.191], [7.279, 1.571, 11.354], [9.948, 8.574, 11.395], [0.436, 5.478, 12.788], [9.938, 0.524, 12.362], [1.563, 6.036, 6.922], [8.773, 6.361, 10.411], [10.222, 10.114, 11.04], [9.256, 2.443, 7.475], [2.486, 1.594, 8.915], [9.57, 3.179, 10.834], [8.118, 1.306, 7.364], [9.092, 0.054, 9.995], [4.742, 5.63, 12.587], [5.619, 5.34, 8.462], [3.536, 0.813, 11.119], [2.667, 0.293, 9.868], [8.744, 2.628, 13.456], [3.418, 9.474, 7.445], [0.028, 4.339, 13.871], [8.483, 7.932, 8.39], [6.658, 10.029, 13.324], [4.455, 5.193, 5.894], [5.246, 6.572, 5.532], [1.819, 4.564, 6.258], [6.358, 9.032, 12.074], [4.248, 5.209, 7.552], [3.214, 2.295, 11.707], [0.555, 3.616, 10.444], [4.262, 4.612, 18.077], [0.799, 5.043, 11.269], [0.328, 7.123, 8.854], [4.899, 8.413, 12.385], [9.759, 1.262, 13.786], [1.747, 2.732, 11.16], [0.644, 3.569, 8.763], [4.739, 2.2, 7.608], [10.146, 8.079, 6.48], [4.772, 8.794, 6.869], [8.928, 7.358, 11.69], [6.522, 4.073, 7.943], [7.016, 1.912, 6.33], [3.622, 9.763, 9.048], [6.17, 6.789, 7.99], [6.591, 9.741, 10.619], [5.922, 2.996, 6.852], [5.887, 7.631, 6.616], [7.531, 0.526, 10.195], [8.675, 8.676, 6.964], [3.109, 2.454, 16.527], [8.685, 10.321, 7.013], [4.401, 3.329, 11.468], [0.257, 4.085, 6.155], [2.465, 3.141, 6.78], [9.707, 6.518, 12.823], [2.119, 8.528, 7.298], [7.323, 1.287, 8.779], [10.026, 3.853, 7.609], [3.101, 0.407, 6.712], [5.366, 3.873, 5.592], [5.404, 4.634, 11.528], [0.922, 7.451, 7.361], [9.112, 3.924, 14.563], [7.47, 7.822, 12.175], [9.201, 5.213, 8.009], [2.102, 6.494, 15.044], [5.375, 5.301, 10.035], [3.167, 1.871, 7.46], [7.318, 8.254, 6.126], [9.772, 2.489, 22.279], [8.417, 9.493, 23.74], [3.166, 5.989, 23.75], [8.416, 5.989, 23.741], [9.784, 5.988, 22.273], [7.115, 4.237, 23.379], [9.784, 9.49, 22.271], [9.636, 6.007, 20.07], [2.139, 5.25, 16.19], [4.017, 5.916, 20.143], [1.87, 7.739, 23.38], [7.122, 7.74, 23.371], [4.25, 7.773, 18.183], [8.358, 0.753, 21.79], [5.967, 2.491, 23.808], [0.127, 10.221, 18.675], [8.677, 7.674, 19.299], [3.108, 4.232, 21.799], [0.706, 1.688, 14.3], [1.862, 0.741, 23.387], [9.116, 6.443, 17.452], [4.424, 9.551, 20.127], [6.449, 6.268, 16.637], [5.584, 9.049, 16.051], [4.529, 2.058, 14.938], [0.714, 2.489, 23.809], [5.637, 4.237, 21.995], [10.404, 9.082, 15.605], [0.546, 5.845, 17.624], [4.532, 5.99, 22.277], [0.388, 4.237, 21.997], [5.976, 5.994, 23.799], [9.997, 4.125, 18.064], [9.851, 2.753, 20.207], [3.121, 7.742, 21.795], [5.636, 0.743, 21.995], [4.52, 2.491, 22.286], [1.453, 7.013, 18.838], [3.243, 0.693, 19.761], [9.728, 1.44, 18.032], [5.978, 9.488, 23.801], [3.972, 0.321, 17.909], [5.647, 7.741, 21.983], [1.638, 1.493, 18.687], [7.115, 0.742, 23.378], [7.231, 0.068, 17.433], [4.532, 9.491, 22.279], [7.113, 9.914, 15.209], [3.158, 2.492, 23.768], [5.567, 9.473, 17.929], [8.359, 4.23, 21.791], [8.454, 4.328, 19.653], [0.725, 5.993, 23.804], [3.292, 0.365, 15.24], [3.166, 9.492, 23.751], [1.754, 4.158, 18.976], [0.388, 0.744, 21.996], [3.107, 0.753, 21.8], [5.63, 6.241, 18.336], [6.387, 1.498, 15.484], [1.864, 4.236, 23.386], [8.409, 2.491, 23.759], [3.529, 7.182, 14.836], [0.399, 7.74, 21.986], [7.058, 5.728, 19.606], [8.372, 7.742, 21.786], [7.941, 1.946, 17.075], [2.973, 7.89, 19.707], [9.682, 8.843, 17.669], [0.724, 9.487, 23.802], [4.585, 3.964, 15.173], [6.8, 8.119, 18.807], [9.575, 9.308, 20.135], [0.395, 2.785, 18.796], [8.282, 5.246, 14.831], [1.177, 10.196, 16.828], [8.028, 6.552, 15.968], [0.83, 7.206, 15.836], [4.322, 7.09, 13.294], [7.347, 3.148, 18.45], [6.904, 4.234, 11.923], [8.404, 8.231, 15.343], [9.094, 0.275, 14.949], [1.751, 6.137, 13.492], [8.096, 3.007, 11.726], [3.383, 4.258, 19.712], [9.102, 3.001, 15.86], [1.871, 9.633, 19.656], [2.61, 0.764, 16.826], [4.026, 2.616, 20.076], [1.102, 9.533, 14.119], [2.01, 0.547, 14.049], [3.527, 4.158, 16.533]]}, "structure_after_r2SCAN": {"cell_angstrom": [10.5, 10.5, 29.0], "elements": "O Si O O O O Si O O O Si O O O Si O O Si O Si O Si O O O Si O Si Si O Si Si O O O O Si O O O O O Si O O O O O Si Si Si Si O O O O O O O O Si O O Si Si Si O O Si O Si O Hf O O O Hf Hf Hf O O O Hf Hf O O O Hf Hf O O Hf O O O O Hf O O Hf Hf Hf O O O O O O Hf O Hf O O O O O Hf O Hf Hf O Hf O Hf O O O O O O Hf O Hf O O O O O Hf Hf O O O O O Ge O O Al O Al O O O O O Al Ge O O Al O O Al Al", "tags": "101011110110010110111010100010111101110000100001001010100100000101101100222222211122122112121111122112221122211121212121212121212211221212111211111111111111111111111", "positions_angstrom": [[3.469, 1.996, 13.27], [9.276, 6.598, 8.908], [1.314, 10.267, 10.46], [2.996, 5.014, 5.191], [7.443, 1.64, 11.372], [9.991, 8.609, 11.317], [0.695, 5.566, 12.723], [10.04, 0.518, 12.373], [1.563, 6.036, 6.922], [8.822, 6.356, 10.425], [10.305, 10.152, 11.027], [9.256, 2.443, 7.475], [2.486, 1.594, 8.915], [9.737, 3.269, 10.915], [8.118, 1.306, 7.364], [9.224, 0.175, 9.964], [4.867, 5.645, 12.565], [5.619, 5.34, 8.462], [3.62, 0.848, 11.106], [2.723, 0.316, 9.878], [9.004, 2.701, 13.471], [3.418, 9.474, 7.445], [0.353, 4.387, 13.782], [8.483, 7.932, 8.39], [6.916, 10.063, 13.335], [4.455, 5.193, 5.894], [5.246, 6.572, 5.532], [1.819, 4.564, 6.258], [6.562, 9.067, 12.102], [4.248, 5.209, 7.552], [3.386, 2.358, 11.67], [0.698, 3.681, 10.436], [4.666, 4.77, 18.01], [1.008, 5.137, 11.19], [0.328, 7.123, 8.854], [5.086, 8.484, 12.375], [10.036, 1.336, 13.754], [1.917, 2.82, 11.146], [0.644, 3.569, 8.763], [4.739, 2.2, 7.608], [10.146, 8.079, 6.48], [4.772, 8.794, 6.869], [9.053, 7.356, 11.686], [6.522, 4.073, 7.943], [7.016, 1.912, 6.33], [3.622, 9.763, 9.048], [6.17, 6.789, 7.99], [6.788, 9.772, 10.652], [5.922, 2.996, 6.852], [5.887, 7.631, 6.616], [7.653, 0.592, 10.205], [8.675, 8.676, 6.964], [3.499, 2.578, 16.458], [8.685, 10.321, 7.013], [4.599, 3.341, 11.36], [0.257, 4.085, 6.155], [2.465, 3.141, 6.78], [9.933, 6.564, 12.782], [2.119, 8.528, 7.298], [7.323, 1.287, 8.779], [10.026, 3.853, 7.609], [3.101, 0.407, 6.712], [5.366, 3.873, 5.592], [5.559, 4.664, 11.51], [0.922, 7.451, 7.361], [9.48, 3.987, 14.552], [7.617, 7.811, 12.245], [9.201, 5.213, 8.009], [2.391, 6.569, 15.005], [5.483, 5.358, 10.041], [3.167, 1.871, 7.46], [7.318, 8.254, 6.126], [10.256, 2.689, 22.229], [8.901, 9.693, 23.69], [3.65, 6.189, 23.699], [8.9, 6.188, 23.691], [10.269, 6.188, 22.222], [7.599, 4.436, 23.328], [10.268, 9.69, 22.22], [10.134, 6.183, 19.997], [2.485, 5.337, 16.149], [4.483, 6.092, 20.096], [2.354, 7.938, 23.329], [7.606, 7.939, 23.32], [4.703, 7.931, 18.168], [8.842, 0.953, 21.739], [6.451, 2.691, 23.757], [0.582, 10.38, 18.648], [9.115, 7.849, 19.279], [3.592, 4.431, 21.748], [1.016, 1.756, 14.149], [2.346, 0.941, 23.336], [9.496, 6.564, 17.47], [4.9, 9.755, 20.078], [6.848, 6.379, 16.611], [5.978, 9.156, 16.079], [4.909, 2.176, 14.856], [1.198, 2.689, 23.759], [6.121, 4.437, 21.944], [10.775, 9.203, 15.6], [0.956, 6.005, 17.639], [5.016, 6.189, 22.227], [0.873, 4.436, 21.946], [6.461, 6.194, 23.749], [10.433, 4.262, 17.974], [10.311, 2.957, 20.17], [3.605, 7.941, 21.745], [6.12, 0.943, 21.944], [5.004, 2.69, 22.236], [1.931, 7.203, 18.779], [3.692, 0.884, 19.707], [10.14, 1.58, 18.031], [6.462, 9.688, 23.75], [4.401, 0.48, 17.86], [6.131, 7.941, 21.933], [2.068, 1.666, 18.671], [7.599, 0.942, 23.328], [7.653, 0.193, 17.418], [5.016, 9.691, 22.228], [7.468, 10.01, 15.197], [3.642, 2.692, 23.717], [5.996, 9.63, 17.941], [8.843, 4.43, 21.74], [8.91, 4.512, 19.582], [1.209, 6.193, 23.753], [3.682, 0.478, 15.175], [3.65, 9.692, 23.701], [2.165, 4.35, 18.968], [0.872, 0.943, 21.945], [3.591, 0.953, 21.75], [6.072, 6.395, 18.321], [6.758, 1.602, 15.457], [2.348, 4.436, 23.335], [8.893, 2.691, 23.708], [3.817, 7.254, 14.808], [0.883, 7.94, 21.936], [7.512, 5.901, 19.6], [8.856, 7.941, 21.735], [8.346, 2.059, 17.058], [3.422, 8.073, 19.664], [10.139, 8.967, 17.67], [1.208, 9.686, 23.752], [4.981, 4.07, 15.122], [7.239, 8.26, 18.776], [10.027, 9.494, 20.104], [0.817, 2.939, 18.738], [8.678, 5.313, 14.876], [1.587, 10.357, 16.784], [8.435, 6.659, 15.971], [1.154, 7.3, 15.819], [4.541, 7.136, 13.244], [7.797, 3.306, 18.412], [7.053, 4.283, 11.949], [8.791, 8.334, 15.347], [9.446, 0.38, 14.98], [1.993, 6.251, 13.451], [8.263, 3.068, 11.774], [3.814, 4.444, 19.654], [9.549, 3.046, 15.829], [2.334, 9.82, 19.63], [3.048, 0.88, 16.768], [4.478, 2.811, 20.021], [1.458, 9.626, 14.102], [2.359, 0.643, 14.016], [3.918, 4.285, 16.473]]}, "run_times": ["melt and quench of 2 cells with the learned potential PET-MAD, 64 runs (165 atoms): 2,256 to 6,742 s each on 4 vCPUs (AMD EPYC, Intel Xeon).", "r²SCAN relaxation, 128 runs (165 atoms): 96 to 715 s each on 16 vCPUs (AMD EPYC, Intel Xeon).", "HSE06 single point, 4 runs (165 atoms): 383 to 537 s each on 16 vCPUs (AMD EPYC)."]}